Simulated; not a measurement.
{"property": "capture of carriers at a defect's level", "host": "cubic BN", "formula": "BN", "space_group": "F-43m", "defect": "Zn on a site of B", "symbol": "Zn_B", "level": "(0/-1)", "series": ["Capture at the levels of Zn_B in cubic BN", "Capture at the (0/-1) level of Zn_B in cubic BN, alone and with a neighbouring defect", "Capture at the (0/-1) level of defects on a site of B in cubic BN", "Capture at the (0/-1) level of Zn on a cation's site, in several hosts"], "method": "Every value is calculated by DFT, and not measured, in our plane-wave PAW DFT code. Each is under its method's name: the screened hybrid HSE06; DD-r²SCAN, which is r²SCAN with a share of 1/ε∞ = 0.224 of unscreened exact exchange; the middle-range hybrid HISS; or plain r²SCAN, whose gap is too narrow. The cell has 216 sites, on r²SCAN's lattice, with one mean-value k-point and smooth cutoffs centred on 480 eV (HSE06 and HISS) and 510 eV (DD-r²SCAN and r²SCAN). Each charge's start came from a search of many sites, shapes and spins in r²SCAN and HSE06. HSE06 relaxed those starts. To find two states that a downhill path joins, one charge's structure is then given the other charge and relaxed. Each method relaxed both states at those spins, and followed each along the line through the minima, with closed shells kept unpolarised. Lower electronic states were searched for at both minima's structures, and not at the other points. The points take a looser SCF tolerance than the default, which moved a test's energy by under 0.2 meV. Where the carrier leaves its orbital on the defect, the difference of the two curves is extended as a straight line. Levels have Kumagai and Oba's correction (Phys. Rev. B 89, 195205), and count from that method's own band edges. The ions beyond the cell are added, as a second vibration that a point charge displaces, to the relaxation energies, Huang–Rhys factors, light, barriers and cross-sections. Cross-sections follow Alkauskas, Yan and Van de Walle (Phys. Rev. B 90, 075202), on each method's anharmonic curves. All take HSE06's electron–phonon coupling with the bands within 26 meV of the edge, uncorrected for the cell's charge, and a point charge's Sommerfeld factor at HSE06's harmonic mean mass. That analysis is by our own code. There is no spin–orbit coupling, dispersion term, vibrational entropy or narrowing of the gap by vibrations.", "lab_check": {"result": "This kind missed most of the marks that were set before it was compared with measurements. Only its levels passed. The figures are HSE06's, mostly for Si, Ge and GaN, and no gate oxide or silicon nitride was checked.", "levels": "Passed in HSE06 and DD-r²SCAN, and missed in the other two. 55 of 57 were found, and missed by 0.13 eV on average (10% of the gap), and by up to 0.67. DD-r²SCAN's missed by 0.13, HISS's by 0.18 and r²SCAN's by 0.28. Differences within a host missed by 0.14 eV, which is 90% of their mean size, though those over 0.2 eV had the right sign in 93% of pairs. The only three in oxides (Ga₂O₃ and ZnO) were all about 0.4 eV too shallow (34 to 71% of their depth). HSE06's gaps of GaN and AlN are 8% too narrow, and the other hybrids' 5 to 16% too wide. Oxides' gaps may be further off.", "relaxation_energies": "Missed. 20 were too large by 0.17 eV on average (53% of the measured mean), as an offset and not a factor, and the other hybrids' were larger still. In GaN about 0.07 eV of that comes from how the measured ones are defined. Changes within a host were good to 28%, and those over 0.1 eV had the right sign in 96% of pairs. Ten phonon energies were 37% too low, largely as they leave out the ions beyond the cell.", "light": "Missed. All 16 energies were too low, by 0.45 eV on average (17%; DD-r²SCAN's missed by 12% and HISS's by 11%) and by up to 1.3 in ZnO, though changes over 0.2 eV within a host all had the right sign. Ten widths in GaN were within 11% on average, but their order was unreliable.", "cross_sections": "Missed badly. 30 of 44 got a value. The 16 that release under three times their relaxation energy were off by a median factor of 10, and by up to 10⁵. The other 14 were off by a median factor of about 6,000, and by up to 10¹⁰ or more, nearly all too low, as were all 7 at attractive centres.", "barriers": "Missed. The cross-sections' own had a value for only 11, which missed by 0.02 eV on average, or as much as their size. Of the 16 classical barriers on the curves, 8 were under 0.1 eV, and the rest were 0.12 to 2.3 eV. So a high barrier or a small cross-section here doesn't show that the real capture is slow."}, "known_error": "A random sample, of 69 levels of 25 defects, was repeated in HSE06 in a cell about twice as large, at one k-point. In gaps over 2 eV the levels moved by 0.3% of the gap on average, the relaxation energies by 1.5% of their mean and the barriers by 5% of theirs. In narrower gaps those were 1.3%, 7% and 27%, the last mostly in a few cases. Cross-sections typically moved under twofold, but at worst by over 10⁵ (in Ge). By the later, fuller set of those repeats, about one in nine distances between the minima, and one in seven Huang–Rhys factors, moved by 10% or more. Searching 26 crossings in all coordinates changed their barriers by about 20% of their mean, and lowered 5 by over 0.1 eV. In a small cell, VASP's HSE06 repeated 172 sums of the two relaxation energies to 0.3% of their mean in the wider gaps, and to 0.5% in the narrower. In one more it ended in another electronic state, and was 55% higher. A barrier that rests on an extended curve is rough. Searching 47 defects again, with three times the random moves, found a state that was over 0.1 eV lower at 5 of their 154 stable charges (3%), all in oxides.", "definitions": "Q is the mass-weighted distance along the straight line from the higher charge's minimum (x = 0) to the lower's (x = 1). A charge's relaxation energy is its energy at the other's structure above its own minimum. Its phonon energy is from the cell's curvature along Q about that minimum, and its Huang–Rhys factor counts the phonons in its relaxation. A barrier on the curves is the least classical energy at which the two states meet, with the carrier at its band's edge. Tunnelling or a crossing off the line can make a real activation energy far lower, and a repulsive centre's field adds to it. Marcus's is (released − λ)²/4λ, for the mean relaxation energy λ, where the two are within twofold. A capture is inverted if it releases more than the final charge's relaxation energy. Light's energies are vertical ones, between the level and that band's edge. They're given where they lie in the gap and both charges keep the carrier on the defect, and don't show that it glows. A width is at half height, for a Gaussian. It takes one vibration along the line for all those in the cell, and so is narrower than they would give wherever soft and stiff ones both take part. A cross-section is for direct capture by many phonons alone, into one final structure, and is the coefficient over √(3kT/m), with the density-of-states mass. It leaves out capture through excited or hydrogen-like states, other vibrations, Auger capture and light, so a real one can be far larger. The carrier is taken to be in its band, though many oxides trap holes by themselves. A host's atom between the sites, with an empty site beside it, has sometimes just swung aside by about 1 Å, with its bonds whole. A small v is a vacancy.", "band_gap_eV": {"HSE06": 5.79, "DD-r²SCAN": 6.68, "HISS": 6.65, "r²SCAN": 5.0}, "level_above_valence_band_eV": {"HSE06": 0.86, "DD-r²SCAN": 1.19, "HISS": 1.06, "r²SCAN": 0.61}, "distance_between_the_minima_u½Å": {"HSE06": 0.49, "DD-r²SCAN": 0.52, "HISS": 0.57, "r²SCAN": 0.36}, "longest_move_of_an_atom_Å": {"HSE06": 0.04, "DD-r²SCAN": 0.05, "HISS": 0.05, "r²SCAN": 0.03}, "part_of_each_relaxation_energy_from_ions_beyond_the_cell_eV": 0.15, "states": [{"charge": 0, "net_spin_μB": 1, "structure_in_HSE06": "One Zn lies on a 4-fold site of B, with 4 N at 1.80 to 1.87 Å.", "relaxation_energy_eV": {"HSE06": 0.34, "DD-r²SCAN": 0.39, "HISS": 0.44, "r²SCAN": 0.26}, "phonon_energy_meV": {"HSE06": 84, "DD-r²SCAN": 87, "HISS": 87, "r²SCAN": 86}, "Huang_Rhys_factor": {"HSE06": 3.2, "DD-r²SCAN": 3.7, "HISS": 4.3, "r²SCAN": 2.2}}, {"charge": -1, "net_spin_μB": 0, "structure_in_HSE06": "One Zn lies on a 4-fold site of B, with 4 N at 1.82 Å.", "relaxation_energy_eV": {"HSE06": 0.4, "DD-r²SCAN": 0.45, "HISS": 0.52, "r²SCAN": 0.29}, "phonon_energy_meV": {"HSE06": 95, "DD-r²SCAN": 98, "HISS": 98, "r²SCAN": 97}, "Huang_Rhys_factor": {"HSE06": 3.6, "DD-r²SCAN": 4.0, "HISS": 4.6, "r²SCAN": 2.4}}], "electron_capture": {"reaction": "Zn_B(0) + e⁻ → Zn_B(-1)", "centre": "neutral", "energy_released_eV": {"HSE06": 4.93, "DD-r²SCAN": 5.49, "HISS": 5.59, "r²SCAN": 4.38}, "barrier_on_the_curves_eV": {"HSE06": "over 2.5", "DD-r²SCAN": "over 2.5", "HISS": "over 2.5", "r²SCAN": "over 2.5"}, "Marcus's_barrier_eV": {"HSE06": "over 2.5", "DD-r²SCAN": "over 2.5", "HISS": "over 2.5", "r²SCAN": "over 2.5"}, "emitted_light_eV": {"HSE06": 4.53, "DD-r²SCAN": 5.03, "HISS": 5.07, "r²SCAN": 4.09}, "its_width_at_0_K_eV": {"HSE06": 0.52, "DD-r²SCAN": 0.56, "HISS": 0.59, "r²SCAN": 0.47}, "absorbed_light_that_frees_the_carrier_eV": {"HSE06": 5.27, "DD-r²SCAN": 5.87, "HISS": 6.03, "r²SCAN": 4.64}, "doubts_on_the_cross_section": "In HSE06 the capture releases over three times its relaxation energy, where one vibration gives far too little, and other routes usually take over. The coupling is that of one of several orbitals of nearly the same energy, so the carrier's own may differ.", "direct_multiphonon_cross_section_at_300_K_cm²": {"HSE06": "under 1e-24", "DD-r²SCAN": "under 1e-24", "HISS": "under 1e-24", "r²SCAN": "under 1e-24"}, "in_HSE06": {"coupling_eV_per_u½Å": 0.015, "coupling_taken_at": "Zn_B(-1)", "Sommerfeld_factor_at_300_K": 1.0}}, "hole_capture": {"reaction": "Zn_B(-1) + h⁺ → Zn_B(0)", "centre": "attractive", "energy_released_eV": {"HSE06": 0.86, "DD-r²SCAN": 1.19, "HISS": 1.06, "r²SCAN": 0.61}, "barrier_rests_on_an_extended_curve_in": "HSE06, DD-r²SCAN, HISS and r²SCAN", "Marcus's_barrier_eV": {"HSE06": 0.16, "DD-r²SCAN": 0.35, "HISS": 0.18, "r²SCAN": 0.1}, "emitted_light_eV": {"HSE06": 0.52, "DD-r²SCAN": 0.8, "HISS": 0.62, "r²SCAN": 0.36}, "its_width_at_0_K_eV": {"DD-r²SCAN": 0.48}, "absorbed_light_that_frees_the_carrier_eV": {"HSE06": 1.26, "DD-r²SCAN": 1.65, "HISS": 1.58, "r²SCAN": 0.91}, "doubts_on_the_cross_section": "A value over 4.2e-14 cm² passes what s-wave scattering allows at 300 K, so it only shows that the capture is very fast.", "direct_multiphonon_cross_section_at_300_K_cm²": {"HSE06": 3.3e-14, "DD-r²SCAN": 4.3e-15, "HISS": 2.8e-14, "r²SCAN": 4.7e-14}, "its_range_among_the_hybrids_in_decades": 0.9, "in_HSE06": {"coupling_eV_per_u½Å": 0.18, "coupling_taken_at": "Zn_B(0)", "Sommerfeld_factor_at_300_K": 16.0, "coefficient_at_300_K_cm³_per_s": 3.8e-07, "cross_section_cm²": {"150 K": 6.4e-14, "450 K": 2.4e-14}, "its_activation_energy_near_300_K_eV": -0.02}}, "agreement_between_methods": {"the_level_lies": {"in the gap's lower half": "HSE06, DD-r²SCAN, HISS and r²SCAN"}, "the_lower_barrier_on_the_curves_is": {"the hole's": "HSE06, DD-r²SCAN, HISS and r²SCAN"}, "the_electron's_capture_is": {"inverted": "HSE06, DD-r²SCAN, HISS and r²SCAN"}, "the_hole's_capture_is": {"inverted": "HSE06, DD-r²SCAN, HISS and r²SCAN"}, "range_of_λ_among_the_hybrids_as_percent_of_its_mean": 26}, "atoms_in_HSE06": {"orbital_that_takes_the_carrier": "By Löwdin's projections at x = 0.5 and one k-point, which can make like atoms differ, it has 36% on N4 (mostly p), 8% on Zn1 (mostly d), 6% on N3 (mostly p) and 6% on N2 (mostly p), and 11% on the half of the atoms that is furthest from the defect.", "bonds_and_near_distances_that_change_most_Å_from_0_to_-1": ["N4–Zn1 1.866 → 1.819", "B3–N4 1.535 → 1.502", "N4–B4 1.535 → 1.502", "N3–B2 1.531 → 1.502", "B1–N2 1.531 → 1.502", "B5–N4 1.529 → 1.502"], "columns": "atom | place at x = 0, in Å from the defect's middle | move to x = 1, in Å | moments at x = 0 and 1, in μB | Bader charges likewise", "nearest_atoms": ["Zn1 | 0.00 0.00 0.00 | 0.02 0.02 0.02 | 0.12 0.00 | 1.18 1.14", "N1 | -1.02 -1.02 1.08 | -0.01 -0.01 -0.01 | 0.02 0.00 | -2.15 -2.19", "N2 | -1.02 1.09 -1.02 | -0.01 -0.02 -0.01 | 0.05 0.00 | -2.12 -2.19", "N3 | 1.09 -1.02 -1.02 | -0.02 -0.01 -0.01 | 0.05 0.00 | -2.12 -2.19", "N4 | 1.08 1.08 1.07 | -0.01 -0.01 0.00 | 0.35 0.00 | -1.86 -2.19", "B1 | -1.81 0.05 -1.81 | 0.00 0.01 0.00 | 0.01 0.00 | 2.24 2.24", "B2 | 0.05 -1.81 -1.81 | 0.01 0.00 0.00 | 0.01 0.00 | 2.24 2.24", "B3 | 0.01 1.86 1.85 | 0.04 0.00 0.00 | 0.01 0.00 | 2.24 2.24", "B4 | 1.86 0.01 1.85 | 0.00 0.04 0.00 | 0.01 0.00 | 2.24 2.25", "B5 | 1.86 1.86 0.01 | -0.01 -0.01 0.04 | 0.01 0.00 | 2.24 2.25"]}, "curves_in_HSE06": {"columns": "x | Q in u½Å | the cell's energy in eV above its own minimum, of Zn_B(0) | of Zn_B(-1). Brackets mark a point that the curve leaves out, as one charge's electrons are changing their state there or before it, and a dash one that wasn't obtained.", "points": ["-3.59 | -1.75 | 2.595 | 4.842", "-2.63 | -1.28 | 1.397 | 3.084", "-1.72 | -0.84 | 0.599 | 1.766", "-0.84 | -0.41 | 0.142 | 0.822", "0.00 | 0.00 | 0.000 | 0.248", "0.25 | 0.12 | 0.013 | 0.140", "0.50 | 0.24 | 0.050 | 0.063", "0.75 | 0.37 | 0.111 | 0.016", "1.00 | 0.49 | 0.193 | 0.000", "1.75 | 0.85 | (0.397) | 0.143", "2.52 | 1.23 | – | 0.606", "3.29 | 1.60 | – | 1.407", "4.10 | 1.99 | – | 2.608"]}, "host_crystal": {"primitive_cell_Å": ["1.8049 -1.8049 0.0000", "-1.8049 0.0000 -1.8049", "1.8049 1.8049 0.0000"], "supercell_matrix": [[-3, 0, 3], [-3, 0, -3], [-3, -6, -3]], "nearest_image_Å": 10.8, "means_over_directions_in_r²SCAN": {"optical_permittivity": 4.46, "static_permittivity": 6.93, "mean_longitudinal_optical_phonon_meV": 161}, "masses_of_one_band_and_valley_in_HSE06": {"electron": {"density_of_states": 0.41, "harmonic_mean": 0.37}, "hole": {"density_of_states": 1.0, "harmonic_mean": 0.49}}}, "run_times": ["HSE06 relaxation and search for lower electronic states in our DFT code, 3 runs (216 atoms): 16 to 32 s each on one H100.", "HSE06 in our DFT code: both charges' relaxations, the points of both curves, and the searches for lower electronic states (216 atoms): 150 s on one H100.", "HSE06 relaxation of the perfect supercell, and band edges in the primitive cell, in our DFT code (216 atoms): 10 s on one H100.", "HSE06 electron–phonon couplings with the band edges in our DFT code (216 atoms): 93 s on one H100.", "DD-r²SCAN in our DFT code: both charges' relaxations, the points of both curves, and the searches for lower electronic states (216 atoms): 166 s on one H100.", "DD-r²SCAN relaxation of the perfect supercell, and band edges in the primitive cell, in our DFT code (216 atoms): 12 s on one H100.", "HISS in our DFT code: both charges' relaxations, the points of both curves, and the searches for lower electronic states (216 atoms): 272 s on one H100.", "HISS relaxation of the perfect supercell, and band edges in the primitive cell, in our DFT code (216 atoms): 22 s on one H100.", "r²SCAN in our DFT code: both charges' relaxations, the points of both curves, and the searches for lower electronic states (216 atoms): 415 s on 32 vCPUs (AMD EPYC 9755).", "r²SCAN relaxation of the perfect supercell, and band edges in the primitive cell, in our DFT code (216 atoms): 12 s on 32 vCPUs (AMD EPYC 9755)."]}